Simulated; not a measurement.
{"formula": "ScCrIr4Ga2", "space_group": "P4/mmm", "property": "Bader charges", "method": {"name": "r²SCAN, with Bader's analysis of the density", "program": "our DFT code", "known_error": "In our tests on over 100 crystals, our DFT code's and VASP's mean charges of an element differed by 0.01 e in the median, and by about 0.3 e at most, in perchlorates, where our DFT code's match a calculation with all the electrons."}, "notes": ["Sites are numbered by element in the order of the structure's list, and are given only where an element's atoms differ by 0.05 e or more.", "A Bader charge is not an oxidation state: in a salt it's usually smaller, and in an alloy it also counts how the atoms share the space.", "Our own script averages the atoms' charges, and gives any maximum of the density on a bond between two like atoms of a non-metal or metalloid to those atoms.", "Electrons between the atoms, as in an electride, count as an atom's unless the density has a maximum there.", "The values leave out spin–orbit coupling.", "The remaining notes are on the crystal's structure and ground state.", "r²SCAN can give a metal moments that are too large, or that the real one lacks, and can choose the wrong order."], "structure": {"cell": {"a": 4.176, "c": 6.614}, "sites": [["Sc", "1a", 0, 0, 0], ["Cr", "1d", 0.5, 0.5, 0.5], ["Ir", "4i", 0, 0.5, 0.2663], ["Ga", "1b", 0, 0, 0.5], ["Ga", "1c", 0.5, 0.5, 0]], "relaxed_in": "r²SCAN", "starting_structure": "a calculated one from the Open Quantum Materials Database"}, "values": {"mean_charges_e": {"Sc": 1.61, "Cr": 1.11, "Ir": -1.02, "Ga": 0.68}, "charges_of_unlike_sites_e": {"Ga1": 0.82, "Ga2": 0.53}, "mean_basin_volumes_Å3": {"Sc": 9.0, "Cr": 8.9, "Ir": 19.0, "Ga": 10.8}}, "ground_state": {"method": "r²SCAN", "program": "our DFT code", "energy_above_hull_meV_per_atom": 0, "magnetic_order": "antiferromagnetic"}, "run_times": {"this_property": ["Our DFT code, r²SCAN single point with Bader charges (16 atoms, 392 k-points, spin-polarised): 33 s on 16 vCPUs (AMD EPYC)."]}}